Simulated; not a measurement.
{"guest": "Sn", "face": "Ru(10-10)", "about": "Sn in place of Ru, from the face inwards. That bears on whether it gathers at the face of a growing film of Ru, or is buried in it.", "method": "Plane-wave PAW DFT in VASP 6.6.1, with its usual datasets at 450 eV. rev-vdW-DF2 made the structures, from the proposals of the learned potential PET-MAD. RPBE, BEEF-vdW and r²SCAN+rVV10 are single points on those, with all lengths scaled to each one's own lattice. The face is an ideal one, in a small cell with no other defect, and energies are electronic unless they say otherwise. The slab is Ru60, 10.0 Å thick with its lowest 18 atoms held, in a cell of 0.69 nm² by 23.7 Å. Its k-mesh is 3×3 for structures and 4×4 shifted for energies, which are extrapolated from a Gaussian smearing of 0.2 eV, and have a dipole correction. The slab's runs have no spin, and each state was tested for a magnet from one start in rev-vdW-DF2. Against rev-vdW-DF2's, lengths are +0.9% in RPBE, +0.8% in BEEF-vdW, -0.3% in r²SCAN+rVV10. The guest is counted from solid α-Sn, and the atom that it replaces from solid Ru.", "search": "One Ru atom was replaced in each of 4 of its planes. At each site, PET-MAD relaxed 32 starts up to 1.5 Å off the site, and DFT the lowest one or two that stayed within 2.4 Å of it and left the other atoms on theirs. Any structure in which whole planes of the film had slid was set aside, even if lower, since these values are for the unfaulted film. The guest may be lower between the atoms, on top of the face, or where a neighbour has filled the site, none of which is sought here, and nor is any barrier.", "known_errors": ["Our check against measurements, mostly quoted ones, had only lone atoms in pure metals, with no halogen and only two on a lattice site. It added the interstitials' zero-point energies. For the deepest H's energy against the enthalpy of solution in the bulk, in 14 cases (H), rev-vdW-DF2 was off by a mean 0.11 eV (24% of their mean size), and by 21% in the changes between them, which met our mark. The first figure is 42% in RPBE, 52% in BEEF-vdW and 23% in r²SCAN+rVV10. For the face's state against the deepest, beside the enthalpy of segregation, in 15 cases (C, S, Si and H), rev-vdW-DF2 was off by a mean 0.29 eV (23% of their mean size), and by 56% in the changes between them, which missed our mark. The first figure is 25% in RPBE, 25% in BEEF-vdW and 30% in r²SCAN+rVV10. Those on a lattice site were off by 0.70 eV (50%) and 0.75 eV (79%), against measurements that we had marked beforehand as weak.", "In random samples, the differences between a case's states and tops moved by a mean 0.01 eV (1% of their mean size) and at most 0.10 eV, in 174 cases, with two more k-points each way in rev-vdW-DF2. Lone atoms' formation energies then moved by a mean 0.01 eV (1% of their mean size) and at most 0.14 eV, in 171 cases. The Bader charges' grid wasn't tested.", "Our DFT code, a second code with its own datasets, differed on the energies between states and tops by a mean 0.02 eV (1% of their mean size) and at most 0.14 eV, in 122 cases, and in r²SCAN+rVV10 by a mean 0.02 eV (1% of their mean size) and at most 0.15 eV, in 122 cases. It didn't repeat the formation energies.", "On lattice sites, a larger slab moved those differences in rev-vdW-DF2 by a mean 0.11 eV (13% of their mean size) and at most 0.53 eV, in 18 cases, and the formation energies by a mean 0.09 eV (5% of their mean size) and at most 0.59 eV, in 20 cases.", "Between the atoms, a larger slab moved those differences in rev-vdW-DF2 by a mean 0.08 eV (4% of their mean size) and at most 0.37 eV, in 9 cases, and the formation energies by a mean 0.05 eV (4% of their mean size) and at most 0.20 eV, in 9 cases.", "With three times the starts, on the same potential, 1 of 119 states and 1 of 15 tops were new or over 0.05 eV lower."], "sites": [{"site_under_the_outermost_atoms_Å": 0.0, "the_guest_lies": "in the site", "formation_energy_eV": {"rev-vdW-DF2": -1.85, "RPBE": -1.6, "BEEF-vdW": -1.72, "r²SCAN+rVV10": -1.95, "range": "0.35 eV, 20% of their mean size", "signs": "agree"}, "energy_over_that_at_4.6_Å_eV": {"rev-vdW-DF2": -2.69, "RPBE": -2.45, "BEEF-vdW": -2.46, "r²SCAN+rVV10": -2.69, "range": "0.24 eV, 9% of their mean size", "signs": "agree"}, "in_rev-vdW-DF2": {"move_off_the_site_Å": 0.46, "height_over_the_clean_face's_outermost_atoms_Å": 0.46, "nearest_neighbours_Å": {"Ru": [2.79, 2.79, 2.79, 2.79, 2.83, 2.83, 3.04, 3.04]}, "bader_charge_e": 0.34, "largest_move_of_a_film_atom_Å": 0.1, "it_and_its_neighbours_Å": "Sn 0.00 0.00 0.46; Ru 1.34 -2.16 -0.70; Ru 1.34 2.16 -0.69; Ru -1.34 2.16 -0.70; Ru -1.34 -2.16 -0.70; Ru -2.79 0.00 0.04; Ru 2.80 0.00 0.04; Ru 1.35 0.00 -2.27; Ru -1.35 0.00 -2.27"}}, {"site_under_the_outermost_atoms_Å": 0.7, "the_guest_lies": "beside or over the vacancy, rather than in it", "formation_energy_eV": {"rev-vdW-DF2": -1.33, "RPBE": -1.18, "BEEF-vdW": -1.2, "r²SCAN+rVV10": -1.45, "range": "0.27 eV, 21% of their mean size", "signs": "agree"}, "energy_over_that_at_4.6_Å_eV": {"rev-vdW-DF2": -2.16, "RPBE": -2.04, "BEEF-vdW": -1.94, "r²SCAN+rVV10": -2.2, "range": "0.26 eV, 12% of their mean size", "signs": "agree"}, "in_rev-vdW-DF2": {"move_off_the_site_Å": 1.24, "height_over_the_clean_face's_outermost_atoms_Å": 0.55, "nearest_neighbours_Å": {"Ru": [2.68, 2.68, 2.68, 2.68, 2.98, 2.98]}, "bader_charge_e": 0.38, "largest_move_of_a_film_atom_Å": 0.09, "it_and_its_neighbours_Å": "Sn 0.00 0.00 0.55; Ru -1.39 -2.21 -0.01; Ru -1.39 2.22 -0.01; Ru 1.39 2.21 -0.01; Ru 1.39 -2.21 -0.01; Ru -2.71 0.00 -0.68; Ru 2.71 0.00 -0.68"}}, {"site_under_the_outermost_atoms_Å": 3.0, "the_guest_lies": "in the site", "formation_energy_eV": {"rev-vdW-DF2": 1.0, "RPBE": 1.01, "BEEF-vdW": 0.88, "r²SCAN+rVV10": 0.91, "range": "0.13 eV, 14% of their mean size", "signs": "agree"}, "energy_over_that_at_4.6_Å_eV": {"rev-vdW-DF2": 0.16, "RPBE": 0.15, "BEEF-vdW": 0.14, "r²SCAN+rVV10": 0.16, "range": "0.02 eV, 13% of their mean size", "signs": "agree"}, "in_rev-vdW-DF2": {"move_off_the_site_Å": 0.01, "height_over_the_clean_face's_outermost_atoms_Å": -3.01, "nearest_neighbours_Å": {"Ru": [2.72, 2.72, 2.72, 2.72, 2.72, 2.72, 2.76, 2.76, 2.77, 2.77, 2.79, 2.79]}, "bader_charge_e": 0.65, "largest_move_of_a_film_atom_Å": 0.11, "it_and_its_neighbours_Å": "Sn 0.00 0.00 -3.01; Ru 1.38 2.19 -2.18; Ru -1.38 -2.19 -2.18; Ru -1.38 2.19 -2.18; Ru 1.38 -2.19 -2.18; Ru 0.00 -2.20 -4.62; Ru 0.00 2.20 -4.62; Ru -1.39 0.00 -5.40; Ru 1.39 0.00 -5.40; Ru -2.77 0.00 -2.98; Ru 2.77 0.00 -2.98; Ru -1.36 0.00 -0.57; Ru 1.36 0.00 -0.57"}}, {"site_under_the_outermost_atoms_Å": 4.6, "the_guest_lies": "in the site", "formation_energy_eV": {"rev-vdW-DF2": 0.84, "RPBE": 0.85, "BEEF-vdW": 0.74, "r²SCAN+rVV10": 0.75, "range": "0.11 eV, 14% of their mean size", "signs": "agree"}, "in_rev-vdW-DF2": {"move_off_the_site_Å": 0.02, "height_over_the_clean_face's_outermost_atoms_Å": -4.57, "nearest_neighbours_Å": {"Ru": [2.72, 2.72, 2.72, 2.72, 2.74, 2.74, 2.77, 2.77, 2.79, 2.79, 2.79, 2.79]}, "bader_charge_e": 0.59, "largest_move_of_a_film_atom_Å": 0.1, "it_and_its_neighbours_Å": "Sn 0.00 0.00 -4.57; Ru -1.38 -2.20 -5.37; Ru -1.38 2.20 -5.37; Ru 1.38 2.20 -5.37; Ru 1.38 -2.20 -5.37; Ru 0.00 -2.20 -2.93; Ru 0.00 2.20 -2.93; Ru -2.77 0.00 -4.57; Ru 2.77 0.00 -4.57; Ru -1.37 0.00 -7.00; Ru 1.37 0.00 -7.00; Ru 1.39 0.00 -2.15; Ru -1.39 0.00 -2.15"}}], "run_times": ["rev-vdW-DF2 single points on a crystal at several volumes in VASP, 2 runs (2 atoms): 370 to 444 s each on 16 vCPUs (AMD EPYC).", "RPBE single points on a crystal at several volumes in VASP, 2 runs (2 atoms): 39 to 45 s each on 16 vCPUs (AMD EPYC, Intel Xeon).", "BEEF-vdW single points on a crystal at several volumes in VASP, 2 runs (2 atoms): 384 to 406 s each on 16 vCPUs (AMD EPYC, Intel Xeon).", "r²SCAN+rVV10 single points on a crystal at several volumes in VASP, 2 runs (2 atoms): 132 to 303 s each on 16 vCPUs (AMD EPYC).", "a search with the learned potential PET-MAD, 5 runs (60 atoms): 31 to 47 s each on 16 vCPUs (AMD EPYC, Intel Xeon).", "rev-vdW-DF2 relaxation of a slab in VASP, with the learned potential PET-MAD choosing the steps, 6 runs (60 atoms): 1,233 to 1,773 s each on 16 vCPUs (AMD EPYC, Intel Xeon).", "rev-vdW-DF2 single point on a slab in VASP, with Bader's charges by critic2, 5 runs (60 atoms): 1,017 to 1,452 s each on 16 vCPUs (AMD EPYC, Intel Xeon).", "RPBE, BEEF-vdW and r²SCAN+rVV10 single points on a slab in VASP, 5 runs (60 atoms): 2,669 to 7,143 s each on 16 vCPUs (AMD EPYC).", "rev-vdW-DF2 test for spin in VASP, 5 runs (60 atoms): 1,815 to 3,021 s each on 16 vCPUs (AMD EPYC, Intel Xeon)."]}